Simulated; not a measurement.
{"material": "amorphous SiO₂/largely crystalline HfO₂ with an oxide layer of 75% Li and 25% Ba", "family": "dipole layers between amorphous silica and largely crystalline hafnia", "design": {"dopant": "Li", "codopant": "Ba", "share": 25}, "added_cations_1e14_per_cm2": {"Ba": 1.81, "Li": 5.44}, "method": "Learned potentials made this structure. NEP89 quenched the two films, and PET-MAD relaxed them, and then, with every mass set to 25 u, melted the middle of the stack at 5000 K, held it at 3200 K for 4.5 ps, cooled it to 1400 K in 9 ps and then to 100 K, and relaxed it. r²SCAN at 500 eV (PAW, Γ point, dipole correction) then relaxed it for up to 12 steps, towards 0.12 eV/Å. Atoms tagged 0 stayed where the potentials put them, and those tagged 2 moved as one body. The undoped stacks' and crystalline oxides' values were calculated beforehand in the DFT code, with the same PAW files. A threshold shift is the vacuum step of a blank, which is the same stack with a layer of HfO₂, less this stack's.", "check_against_measurements": "This method missed its check: for six elements, differences between mean shifts were 0.32 V off, where 0.25 was allowed and predicting no change gives 0.44. That supports a large change's direction, and not its size. The other quantities are unchecked. No measured shift was compared for Ba. No measured shift was compared for Li.", "limits": "There is no silicon channel, gate metal or fixed charge, and the layer was put at the interface by hand. The potentials have no explicit long-range electrostatics. PET-MAD's energies favour large dipoles more than r²SCAN's do, so it probably exaggerates differences between layers. The slab's free faces can set its gap. The melt's height is fixed by an assumed volume for each oxide, which the added thickness mostly repeats.", "note": "This is one small glass. Its step scatters from glass to glass by 0.6 to 1.2 V, depending on the layer, so only the mean of many is a prediction. A state's shares are as the DFT code divides it among the atoms, and another division would give other shares.", "zero_of_the_shifts": "The blank only adds HfO₂ to HfO₂, which should shift nothing, yet its vacuum step lies 0.26 ± 0.05 V from that of the stack with no layer, for an unknown cause. So the zero of these shifts is unsure by about that much, and those from the blank were mostly more negative than the measured ones.", "threshold_shift_of_all_cells_V": {"mean": -1.077, "standard_error": 0.077, "cells": 126, "mean_from_the_stack_with_no_layer": -0.805}, "r2SCAN": {"vacuum_step_hafnia_less_silica_eV": -0.452, "slab_gap_eV": 4.348, "highest_filled_state_shares": {"O": 0.95, "Si": 0.0, "Hf": 0.05, "Li": 0.0, "Ba": 0.0}, "lowest_empty_state_shares": {"O": 0.39, "Si": 0.0, "Hf": 0.6, "Li": 0.0, "Ba": 0.0}, "threshold_shift_V": -0.837, "largest_force_left_eV_per_angstrom": 0.087, "dopants": {"Ba": {"effective_coordination_number": 6.13, "oxygen_bond_angstrom": 2.774, "share_of_its_oxygens_on_Si": 0.79, "share_of_its_oxygens_on_Hf": 0.43}, "Li": {"effective_coordination_number": 2.96, "oxygen_bond_angstrom": 1.96, "share_of_its_oxygens_on_Si": 0.59, "share_of_its_oxygens_on_Hf": 0.53}}, "Si_O_Si_bridges": 40, "oxygens_on_one_Si": 16, "O_O_bonds": 0}, "structure_from_the_learned_potentials": {"cell_angstrom": [10.5, 10.5, 28.0], "elements": "O O O Si O Si Si Si Si O O O Si O O Si O O Si O Si O O Si O Si O Si O Si O O O O O Si O O Si O Si O O O O O O Si O O O O O O O Si O Si Si Si Si O Si O O O O O Si O O O O Hf O Hf Hf O O O O O O O O O Hf Hf O O O Hf O Hf O O O O Hf O Hf O O O Hf O Hf Hf O O O O Hf Hf Hf O Hf Hf O Hf O O O Hf Hf Hf O O O Hf O Hf O O O O O O O O Hf O O O Li Li O Li O Li O Ba O Li Li Ba O", "tags": "1010011110010111110000110000100011111101010100100001000111101011010101002212212212222111212111222221221121112122122111121111221212211121211112221111111111111", "positions_angstrom": [[3.344, 5.336, 9.91], [8.64, 5.703, 7.57], [2.306, 9.811, 9.133], [5.654, 4.928, 6.76], [6.681, 10.021, 8.869], [5.356, 1.848, 9.303], [9.231, 9.371, 15.367], [1.622, 8.422, 12.185], [1.765, 4.893, 9.318], [6.353, 4.644, 8.206], [8.553, 8.902, 7.451], [4.234, 2.937, 9.665], [1.719, 0.686, 8.551], [9.322, 1.143, 11.995], [5.708, 4.558, 11.05], [9.561, 10.124, 11.413], [4.726, 0.512, 10.038], [1.298, 1.536, 9.811], [2.967, 1.622, 5.981], [2.766, 3.223, 5.67], [8.082, 9.222, 8.949], [2.188, 3.916, 8.039], [7.756, 7.883, 9.867], [4.094, 4.122, 10.794], [8.873, 7.211, 5.422], [7.969, 4.474, 8.416], [9.904, 9.843, 5.41], [2.728, 4.519, 6.624], [9.046, 5.296, 14.91], [0.227, 0.651, 5.951], [0.451, 7.987, 6.792], [4.494, 1.259, 5.488], [7.919, 3.408, 12.327], [9.157, 10.102, 9.816], [8.203, 4.399, 9.995], [2.877, 8.367, 9.381], [3.311, 3.766, 12.099], [6.138, 9.153, 11.406], [8.563, 2.838, 6.028], [6.272, 10.415, 16.744], [8.208, 5.837, 5.999], [6.692, 2.277, 10.168], [2.876, 1.287, 7.576], [3.303, 9.93, 15.78], [8.455, 3.114, 7.642], [5.592, 3.574, 5.894], [8.109, 10.25, 14.64], [9.53, 8.482, 6.238], [0.432, 0.506, 7.567], [6.58, 5.996, 5.951], [1.726, 0.815, 5.289], [2.22, 7.796, 10.745], [4.114, 5.325, 6.885], [0.811, 6.047, 8.578], [7.326, 1.817, 5.613], [7.448, 8.085, 11.507], [8.858, 2.322, 14.554], [5.328, 0.419, 17.968], [5.526, 9.616, 9.976], [1.43, 6.865, 7.326], [9.169, 2.473, 12.962], [1.761, 5.754, 6.175], [7.08, 3.651, 10.951], [0.939, 4.279, 10.49], [8.563, 4.352, 5.343], [2.749, 9.254, 12.97], [5.712, 1.647, 7.727], [4.536, 8.38, 9.548], [5.797, 2.002, 6.156], [8.621, 9.022, 12.124], [2.737, 7.598, 7.956], [9.898, 2.016, 5.647], [8.192, 3.05, 20.897], [9.665, 10.05, 22.282], [5.789, 1.289, 14.256], [9.667, 3.05, 22.282], [1.828, 8.299, 21.179], [6.789, 8.067, 18.976], [0.461, 4.798, 22.65], [2.941, 6.549, 20.894], [0.178, 9.104, 14.739], [5.662, 6.551, 20.7], [8.52, 1.301, 22.71], [3.269, 4.8, 22.708], [8.19, 6.553, 20.898], [0.926, 7.203, 13.024], [5.769, 3.202, 18.505], [2.86, 8.657, 17.323], [0.46, 8.3, 22.653], [7.135, 6.826, 12.361], [5.661, 10.05, 20.701], [8.205, 7.927, 17.6], [1.633, 1.603, 14.971], [0.513, 6.723, 18.586], [0.415, 3.049, 20.694], [5.709, 1.299, 22.657], [2.943, 3.05, 20.894], [8.521, 8.302, 22.711], [4.415, 3.048, 22.284], [4.094, 9.95, 18.318], [7.078, 1.301, 21.186], [3.268, 1.3, 22.707], [1.728, 3.065, 16.987], [1.8, 8.251, 19.063], [7.08, 4.801, 21.184], [0.122, 3.182, 13.04], [5.553, 6.398, 18.506], [10.431, 10.253, 18.642], [0.412, 10.048, 20.695], [9.526, 1.47, 18.706], [0.413, 6.55, 20.695], [8.522, 4.802, 22.71], [7.148, 1.352, 15.491], [7.076, 8.301, 21.187], [1.83, 4.798, 21.179], [1.636, 1.364, 18.977], [0.382, 2.943, 18.586], [2.549, 1.176, 16.773], [9.668, 8.313, 18.938], [4.412, 10.049, 22.285], [9.277, 6.138, 17.727], [1.272, 10.167, 17.189], [6.834, 6.386, 16.903], [8.167, 4.809, 16.629], [1.829, 1.3, 21.178], [9.666, 6.55, 22.282], [9.762, 3.558, 16.942], [5.71, 4.799, 22.654], [1.314, 4.869, 18.98], [4.413, 6.548, 22.284], [5.664, 3.049, 20.7], [0.433, 3.297, 15.219], [6.895, 3.171, 16.708], [8.763, 7.789, 15.528], [3.268, 8.3, 22.706], [4.169, 7.218, 17.38], [0.46, 1.301, 22.65], [6.335, 1.242, 18.991], [1.192, 5.051, 14.881], [6.996, 4.751, 19.0], [0.178, 6.819, 14.9], [2.94, 10.05, 20.895], [8.189, 10.051, 20.898], [5.708, 8.3, 22.659], [1.419, 4.57, 12.305], [7.957, 5.549, 13.348], [4.464, 1.798, 17.43], [0.037, 2.784, 10.017], [1.214, 7.231, 16.667], [1.796, 9.972, 14.595], [9.098, 9.785, 16.979], [5.282, 9.29, 14.227], [4.435, 4.641, 18.377], [2.751, 4.595, 17.62], [5.038, 6.392, 9.711], [2.362, 1.405, 12.152], [0.573, 9.637, 11.683]]}, "structure_after_r2SCAN": {"cell_angstrom": [10.5, 10.5, 28.0], "elements": "O O O Si O Si Si Si Si O O O Si O O Si O O Si O Si O O Si O Si O Si O Si O O O O O Si O O Si O Si O O O O O O Si O O O O O O O Si O Si Si Si Si O Si O O O O O Si O O O O Hf O Hf Hf O O O O O O O O O Hf Hf O O O Hf O Hf O O O O Hf O Hf O O O Hf O Hf Hf O O O O Hf Hf Hf O Hf Hf O Hf O O O Hf Hf Hf O O O Hf O Hf O O O O O O O O Hf O O O Li Li O Li O Li O Ba O Li Li Ba O", "tags": "1010011110010111110000110000100011111101010100100001000111101011010101002212212212222111212111222221221121112122122111121111221212211121211112221111111111111", "positions_angstrom": [[3.377, 5.331, 9.897], [8.64, 5.703, 7.57], [2.348, 9.814, 9.11], [5.654, 4.928, 6.76], [6.681, 10.021, 8.869], [5.326, 1.833, 9.284], [9.092, 9.225, 15.025], [1.608, 8.314, 12.071], [1.782, 4.909, 9.318], [6.353, 4.644, 8.206], [8.553, 8.902, 7.451], [4.202, 2.907, 9.664], [1.719, 0.686, 8.551], [9.131, 0.953, 11.915], [5.686, 4.531, 11.022], [9.574, 9.983, 11.38], [4.714, 0.498, 10.035], [1.342, 1.51, 9.847], [2.967, 1.622, 5.981], [2.766, 3.223, 5.67], [8.082, 9.222, 8.949], [2.188, 3.916, 8.039], [7.676, 7.853, 9.798], [4.068, 4.102, 10.779], [8.873, 7.211, 5.422], [7.969, 4.474, 8.416], [9.904, 9.843, 5.41], [2.728, 4.519, 6.624], [8.922, 5.154, 14.615], [0.227, 0.651, 5.951], [0.451, 7.987, 6.792], [4.494, 1.259, 5.488], [7.83, 3.299, 12.27], [9.212, 10.003, 9.786], [8.17, 4.41, 10.001], [2.906, 8.366, 9.35], [3.331, 3.737, 12.108], [6.206, 9.221, 11.397], [8.563, 2.838, 6.028], [6.171, 10.18, 16.442], [8.208, 5.837, 5.999], [6.674, 2.249, 10.111], [2.876, 1.287, 7.576], [3.234, 9.801, 15.524], [8.455, 3.114, 7.642], [5.592, 3.574, 5.894], [7.958, 10.096, 14.308], [9.53, 8.482, 6.238], [0.432, 0.506, 7.567], [6.58, 5.996, 5.951], [1.726, 0.815, 5.289], [2.188, 7.727, 10.636], [4.114, 5.325, 6.885], [0.811, 6.047, 8.578], [7.326, 1.817, 5.613], [7.409, 8.036, 11.434], [8.792, 2.153, 14.416], [5.243, 0.202, 17.679], [5.539, 9.619, 9.972], [1.43, 6.865, 7.326], [9.055, 2.302, 12.824], [1.761, 5.754, 6.175], [7.04, 3.614, 10.892], [1.003, 4.357, 10.544], [8.563, 4.352, 5.343], [2.778, 9.057, 12.869], [5.712, 1.647, 7.727], [4.556, 8.367, 9.593], [5.797, 2.002, 6.156], [8.721, 8.766, 12.029], [2.737, 7.598, 7.956], [9.898, 2.016, 5.647], [8.062, 2.9, 20.537], [9.536, 9.9, 21.921], [5.628, 1.107, 13.972], [9.538, 2.9, 21.922], [1.699, 8.149, 20.818], [6.642, 7.91, 18.619], [0.332, 4.648, 22.289], [2.812, 6.399, 20.534], [0.052, 8.953, 14.438], [5.533, 6.401, 20.34], [8.391, 1.151, 22.35], [3.14, 4.65, 22.348], [8.06, 6.403, 20.538], [0.889, 7.055, 12.814], [5.654, 3.03, 18.158], [2.758, 8.5, 17.016], [0.331, 8.15, 22.292], [6.895, 6.797, 12.231], [5.532, 9.9, 20.34], [8.064, 7.798, 17.262], [1.56, 1.433, 14.677], [0.369, 6.573, 18.25], [0.286, 2.899, 20.334], [5.58, 1.149, 22.297], [2.814, 2.9, 20.533], [8.392, 8.152, 22.35], [4.286, 2.898, 21.924], [4.017, 9.728, 18.043], [6.949, 1.151, 20.825], [3.139, 1.15, 22.347], [1.659, 2.939, 16.648], [1.661, 8.104, 18.713], [6.951, 4.651, 20.824], [0.024, 2.962, 12.766], [5.43, 6.229, 18.134], [10.314, 10.096, 18.282], [0.283, 9.898, 20.335], [9.451, 1.33, 18.337], [0.284, 6.4, 20.335], [8.392, 4.652, 22.349], [6.985, 1.173, 15.206], [6.947, 8.151, 20.827], [1.701, 4.648, 20.818], [1.559, 1.22, 18.608], [0.306, 2.807, 18.245], [2.459, 1.026, 16.499], [9.529, 8.173, 18.587], [4.283, 9.899, 21.925], [9.14, 6.01, 17.389], [1.17, 9.996, 16.844], [6.709, 6.24, 16.542], [8.047, 4.644, 16.325], [1.7, 1.15, 20.818], [9.536, 6.4, 21.921], [9.693, 3.475, 16.648], [5.581, 4.649, 22.294], [1.209, 4.735, 18.628], [4.284, 6.398, 21.924], [5.535, 2.899, 20.34], [0.355, 3.13, 14.937], [6.78, 3.001, 16.373], [8.612, 7.649, 15.183], [3.138, 8.15, 22.346], [4.045, 7.034, 16.984], [0.331, 1.151, 22.289], [6.268, 1.069, 18.643], [1.076, 4.888, 14.508], [6.882, 4.594, 18.623], [0.047, 6.665, 14.626], [2.811, 9.9, 20.534], [8.06, 9.901, 20.537], [5.579, 8.15, 22.299], [1.48, 4.635, 12.385], [7.766, 5.48, 13.166], [4.388, 1.579, 17.118], [0.234, 2.761, 10.544], [1.107, 7.045, 16.342], [1.659, 9.857, 14.412], [8.97, 9.651, 16.63], [5.197, 8.945, 14.083], [4.328, 4.467, 17.988], [2.643, 4.533, 17.213], [5.173, 6.37, 10.002], [2.654, 1.255, 12.123], [0.612, 9.598, 11.647]]}, "run_times": ["melt and quench of 2 cells with the learned potential PET-MAD, 64 runs (157 atoms): 1,957 to 4,808 s each on 4 vCPUs (AMD EPYC, Intel Xeon).", "r²SCAN relaxation, 126 runs (157 atoms): 85 to 944 s each on 16 vCPUs (AMD EPYC, Intel Xeon).", "HSE06 single point, 4 runs (157 atoms): 383 to 562 s each on 16 vCPUs (AMD EPYC)."]}